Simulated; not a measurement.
{"series": "Capture at the (0/-1) level of La_Hf in Hf₀.₅Zr₀.₅O₂ in hafnia's polar orthorhombic form, with Hf and Zr in alternate (001) planes, alone and with a neighbouring defect", "what_changes": "the neighbour", "about": "These values are gathered from the members' own records, and the series may have further members that aren't given here. A pair of members is compared in the methods that have both. The methods disagree on it if two put it in opposite orders, each by more than any stated margin, and it's otherwise too close to tell if one is within that margin. Signs are counted likewise. A percentage is null where the mean size is within the margin. Agreement between methods doesn't show that they're right.", "quantities": [{"quantity": "the level above the valence band, in eV", "methods_and_checks": ["DFT, in supercells of 120 to 224 sites, with the screened hybrid HSE06, r²SCAN with 1/ε∞ of exact exchange (DD-r²SCAN), the middle-range hybrid HISS and plain r²SCAN. Each has its own band edges and its own curves, along the line between the two charges' minima. A small v is a vacancy. HSE06's levels passed their lab check, missing 55 measured ones, mostly in Si, Ge and GaN, by 0.13 eV on average (10% of the gap), while HISS's and r²SCAN's failed it. HSE06's differences within a host missed by 0.14 eV, nearly their own mean size, its only three in oxides were about 0.4 eV too shallow, and no gate oxide or silicon nitride was checked."], "members": [{"member": "La_Hf", "note": "Its own record has further notes. The search for starts, in HSE06 or r²SCAN, met a state well under its own lowest La_Hf(0), at this charge or another, in which the host had rearranged further or another defect had formed. That state wasn't taken as a start.", "HSE06": 0.75, "DD-r²SCAN": 1.11, "r²SCAN": 0.16}, {"member": "La_Hf–v_O", "note": "It lies on site 2 of O's 4 kinds (2 Hf and 1 Zr at a mean 2.11 Å in the crystal).", "HSE06": 4.53, "DD-r²SCAN": 4.98, "HISS": 5.21, "r²SCAN": 3.78}, {"member": "La_Hf–H_i", "note": "-1 is never the stable charge.", "HSE06": 5.32, "DD-r²SCAN": 5.7, "HISS": 6.06, "r²SCAN": 4.44}, {"member": "C_O–La_Hf", "note": "0 is never the stable charge.", "HSE06": 3.22, "DD-r²SCAN": 3.64, "HISS": 3.89}, {"member": "La_Hf–N_O", "note": "It lies on site 4 of O's 4 kinds (2 Hf and 2 Zr at a mean 2.19 Å in the crystal). -1 is never the stable charge. Its own record has further notes.", "HSE06": 2.52, "DD-r²SCAN": 2.71, "HISS": 3.04}, {"member": "F_O–La_Hf", "note": "It lies on site 1 of O's 4 kinds (1 Hf and 2 Zr at a mean 2.11 Å in the crystal). Its own record has further notes.", "HSE06": 5.24, "DD-r²SCAN": 5.63, "HISS": 5.94, "r²SCAN": 4.4}, {"member": "La_Hf–Mg_Hf", "note": "Its own record has further notes. The search for starts, in HSE06 or r²SCAN, met a state well under its own lowest La_Hf–Mg_Hf(0), at this charge or another, in which the host had rearranged further or another defect had formed. That state wasn't taken as a start.", "HSE06": 0.93, "DD-r²SCAN": 1.29, "r²SCAN": 0.27}, {"member": "Al_Hf–La_Hf", "note": "-1 is never the stable charge. Its own record has further notes.", "HSE06": 1.93, "DD-r²SCAN": 2.14, "HISS": 2.56, "r²SCAN": 0.92}, {"member": "La_Hf–Si_Hf", "note": "Its own record has further notes. The search for starts, in HSE06 or r²SCAN, met a state well under its own lowest La_Hf–Si_Hf(0), at this charge or another, in which the host had rearranged further or another defect had formed. That state wasn't taken as a start.", "HSE06": 1.15, "DD-r²SCAN": 1.53, "HISS": 1.63, "r²SCAN": 0.5}, {"member": "La_Hf–Sc_Hf", "note": "-1 is never the stable charge. Its own record has further notes.", "HSE06": 1.56, "DD-r²SCAN": 1.74, "HISS": 2.14, "r²SCAN": 0.52}, {"member": "La_Hf–Ti_Hf", "note": "Its own record has further notes. The search for starts, in HSE06 or r²SCAN, met a state well under its own lowest La_Hf–Ti_Hf(0), at this charge or another, in which the host had rearranged further or another defect had formed. That state wasn't taken as a start.", "HSE06": 0.82, "DD-r²SCAN": 1.2, "HISS": 1.27}, {"member": "Ga_Hf–La_Hf", "note": "-1 is never the stable charge. Its own record has further notes.", "HSE06": 1.9, "DD-r²SCAN": 2.11, "HISS": 2.54}, {"member": "La_Hf–Sr_Hf", "note": "Its own record has further notes.", "HSE06": 0.99, "DD-r²SCAN": 1.37, "HISS": 1.45, "r²SCAN": 0.36}, {"member": "La_Hf–Y_Hf", "note": "-1 is never the stable charge. Its own record has further notes.", "HSE06": 1.41, "DD-r²SCAN": 1.61, "HISS": 2.0}, {"member": "La_Hf–Y_Zr", "note": "-1 is never the stable charge. Its own record has further notes.", "HSE06": 1.32, "DD-r²SCAN": 1.51, "HISS": 1.92, "r²SCAN": 0.3}, {"member": "La_Hf–La_Zr", "note": "-1 is never the stable charge. Its own record has further notes.", "DD-r²SCAN": 1.64, "HISS": 2.06, "r²SCAN": 0.4}, {"member": "La_Hf–Ta_Hf", "HSE06": 4.84, "DD-r²SCAN": 5.18, "HISS": 5.37, "r²SCAN": 4.1}, {"member": "La_Hf–W_Hf", "note": "Its own record has further notes.", "HSE06": 3.75, "DD-r²SCAN": 4.0, "HISS": 4.19, "r²SCAN": 3.06}]}, {"quantity": "the mean of the two charges' relaxation energies, in eV", "methods_and_checks": ["DFT, in supercells of 120 to 224 sites, with the screened hybrid HSE06, r²SCAN with 1/ε∞ of exact exchange (DD-r²SCAN), the middle-range hybrid HISS and plain r²SCAN. Each has its own band edges and its own curves, along the line between the two charges' minima. A small v is a vacancy. These missed their lab check: 20 in HSE06, mostly in GaN, were too large by 0.17 eV on average (53% of their mean), as an offset and not a factor, though changes within a host were good to 28%."], "members": [{"member": "La_Hf", "note": "Its own record has further notes. HSE06's, DD-r²SCAN's and r²SCAN's rest on an extended curve.", "HSE06": 1.25, "DD-r²SCAN": 1.3, "r²SCAN": 0.92}, {"member": "La_Hf–v_O", "note": "It lies on site 2 of O's 4 kinds (2 Hf and 1 Zr at a mean 2.11 Å in the crystal).", "HSE06": 0.82, "DD-r²SCAN": 0.84, "HISS": 0.9}, {"member": "La_Hf–H_i", "note": "-1 is never the stable charge. HSE06's, DD-r²SCAN's, HISS's and r²SCAN's rest on an extended curve.", "HSE06": 1.12, "HISS": 1.12}, {"member": "C_O–La_Hf", "note": "0 is never the stable charge.", "HSE06": 1.09, "DD-r²SCAN": 1.12, "HISS": 1.18, "r²SCAN": 1.01}, {"member": "La_Hf–N_O", "note": "It lies on site 4 of O's 4 kinds (2 Hf and 2 Zr at a mean 2.19 Å in the crystal). -1 is never the stable charge. Its own record has further notes. r²SCAN's rests on an extended curve.", "HSE06": 2.9, "DD-r²SCAN": 3.04, "HISS": 3.27, "r²SCAN": 2.66}, {"member": "F_O–La_Hf", "note": "It lies on site 1 of O's 4 kinds (1 Hf and 2 Zr at a mean 2.11 Å in the crystal). Its own record has further notes. HSE06's, DD-r²SCAN's, HISS's and r²SCAN's rest on an extended curve.", "HSE06": 1.01, "DD-r²SCAN": 1.0, "HISS": 1.02}, {"member": "La_Hf–Mg_Hf", "note": "Its own record has further notes. HSE06's, DD-r²SCAN's and r²SCAN's rest on an extended curve.", "HSE06": 1.64, "HISS": 1.69}, {"member": "Al_Hf–La_Hf", "note": "-1 is never the stable charge. Its own record has further notes. HSE06's, DD-r²SCAN's, HISS's and r²SCAN's rest on an extended curve. In r²SCAN the relaxation energy of Al_Hf–La_Hf(0) is from a calculated point that the curves leave out, where the carrier has partly spread.", "HSE06": 3.33, "DD-r²SCAN": 3.37, "HISS": 3.84}, {"member": "La_Hf–Si_Hf", "note": "Its own record has further notes. r²SCAN's rests on an extended curve.", "DD-r²SCAN": 1.49, "HISS": 1.61}, {"member": "La_Hf–Sc_Hf", "note": "-1 is never the stable charge. Its own record has further notes. HSE06's, DD-r²SCAN's, HISS's and r²SCAN's rest on an extended curve. In r²SCAN the relaxation energy of La_Hf–Sc_Hf(0) is from a calculated point that the curves leave out, where the carrier has partly spread.", "HSE06": 3.32, "DD-r²SCAN": 3.41, "HISS": 3.88}, {"member": "La_Hf–Ti_Hf", "note": "Its own record has further notes. HSE06's, DD-r²SCAN's and r²SCAN's rest on an extended curve.", "HSE06": 1.37, "DD-r²SCAN": 1.4, "r²SCAN": 1.1}, {"member": "Ga_Hf–La_Hf", "note": "-1 is never the stable charge. Its own record has further notes. HSE06's, HISS's and r²SCAN's rest on an extended curve. In r²SCAN the relaxation energy of Ga_Hf–La_Hf(0) is from a calculated point that the curves leave out, where the carrier has partly spread.", "HSE06": 3.33, "DD-r²SCAN": 3.31, "HISS": 3.85}, {"member": "La_Hf–Sr_Hf", "note": "Its own record has further notes. HSE06's, DD-r²SCAN's and r²SCAN's rest on an extended curve.", "HSE06": 1.43, "HISS": 1.58, "r²SCAN": 1.15}, {"member": "La_Hf–Y_Hf", "note": "-1 is never the stable charge. Its own record has further notes. In r²SCAN the relaxation energy of La_Hf–Y_Hf(0) is from a calculated point that the curves leave out, where the carrier has partly spread.", "HSE06": 3.14, "DD-r²SCAN": 3.23, "HISS": 3.7}, {"member": "La_Hf–Y_Zr", "note": "-1 is never the stable charge. Its own record has further notes. HSE06's, DD-r²SCAN's and r²SCAN's rest on an extended curve. In r²SCAN the relaxation energy of La_Hf–Y_Zr(0) is from a calculated point that the curves leave out, where the carrier has partly spread.", "HSE06": 3.25, "DD-r²SCAN": 3.31, "HISS": 3.72}, {"member": "La_Hf–La_Zr", "note": "-1 is never the stable charge. Its own record has further notes. HSE06's, DD-r²SCAN's, HISS's and r²SCAN's rest on an extended curve.", "HSE06": 3.23, "DD-r²SCAN": 3.3, "HISS": 3.91}, {"member": "La_Hf–Ta_Hf", "note": "r²SCAN's rests on an extended curve.", "HSE06": 0.89, "DD-r²SCAN": 0.94, "HISS": 1.01, "r²SCAN": 0.74}, {"member": "La_Hf–W_Hf", "note": "Its own record has further notes.", "DD-r²SCAN": 1.01}]}, {"quantity": "the classical barrier to capturing an electron, in eV, where the level is in the gap and the curves give one under 2.5", "methods_and_checks": ["DFT, in supercells of 120 to 224 sites, with the screened hybrid HSE06, r²SCAN with 1/ε∞ of exact exchange (DD-r²SCAN), the middle-range hybrid HISS and plain r²SCAN. Each has its own band edges and its own curves, along the line between the two charges' minima. A small v is a vacancy. These missed their lab check: half of 16 in HSE06 were 0.12 to 2.3 eV where the measured activation energy is under 0.09, so a high one doesn't show that the real capture is slow."], "members": [{"member": "La_Hf", "note": "Its own record has further notes."}, {"member": "La_Hf–v_O", "note": "It lies on site 2 of O's 4 kinds (2 Hf and 1 Zr at a mean 2.11 Å in the crystal).", "HSE06": 0.03, "HISS": 0.06, "r²SCAN": 0.0}, {"member": "La_Hf–H_i", "note": "-1 is never the stable charge. HSE06's, DD-r²SCAN's, HISS's and r²SCAN's rest on an extended curve.", "DD-r²SCAN": 0.05}, {"member": "C_O–La_Hf", "note": "0 is never the stable charge."}, {"member": "La_Hf–N_O", "note": "It lies on site 4 of O's 4 kinds (2 Hf and 2 Zr at a mean 2.19 Å in the crystal). -1 is never the stable charge. Its own record has further notes. HSE06's, DD-r²SCAN's, HISS's and r²SCAN's rest on an extended curve.", "HSE06": 0.04, "DD-r²SCAN": 0.01, "HISS": 0.04, "r²SCAN": 0.03}, {"member": "F_O–La_Hf", "note": "It lies on site 1 of O's 4 kinds (1 Hf and 2 Zr at a mean 2.11 Å in the crystal). Its own record has further notes. HSE06's, DD-r²SCAN's, HISS's and r²SCAN's rest on an extended curve.", "HSE06": 0.08, "DD-r²SCAN": 0.01, "HISS": 0.04}, {"member": "La_Hf–Mg_Hf", "note": "Its own record has further notes."}, {"member": "Al_Hf–La_Hf", "note": "-1 is never the stable charge. Its own record has further notes. HSE06's, DD-r²SCAN's and HISS's rest on an extended curve.", "HSE06": 0.01, "DD-r²SCAN": 0.0, "HISS": 0.02}, {"member": "La_Hf–Si_Hf", "note": "Its own record has further notes. r²SCAN's rests on an extended curve."}, {"member": "La_Hf–Sc_Hf", "note": "-1 is never the stable charge. Its own record has further notes. HSE06's, DD-r²SCAN's, HISS's and r²SCAN's rest on an extended curve.", "HSE06": 0.01, "DD-r²SCAN": 0.0, "HISS": 0.02, "r²SCAN": 0.0}, {"member": "La_Hf–Ti_Hf", "note": "Its own record has further notes."}, {"member": "Ga_Hf–La_Hf", "note": "-1 is never the stable charge. Its own record has further notes. HSE06's, DD-r²SCAN's and HISS's rest on an extended curve.", "HSE06": 0.01, "DD-r²SCAN": 0.0, "HISS": 0.02}, {"member": "La_Hf–Sr_Hf", "note": "Its own record has further notes. r²SCAN's rests on an extended curve."}, {"member": "La_Hf–Y_Hf", "note": "-1 is never the stable charge. Its own record has further notes. DD-r²SCAN's and r²SCAN's rest on an extended curve.", "HSE06": 0.0, "DD-r²SCAN": 0.02, "r²SCAN": 0.01}, {"member": "La_Hf–Y_Zr", "note": "-1 is never the stable charge. Its own record has further notes. HSE06's, DD-r²SCAN's and HISS's rest on an extended curve.", "HSE06": 0.0, "DD-r²SCAN": 0.01, "HISS": 0.0}, {"member": "La_Hf–La_Zr", "note": "-1 is never the stable charge. Its own record has further notes. HSE06's and HISS's rest on an extended curve.", "HSE06": 0.0, "HISS": 0.0}, {"member": "La_Hf–Ta_Hf", "note": "DD-r²SCAN's, HISS's and r²SCAN's rest on an extended curve.", "HSE06": 0.0, "DD-r²SCAN": 0.02, "HISS": 0.0, "r²SCAN": 0.04}, {"member": "La_Hf–W_Hf", "note": "Its own record has further notes.", "r²SCAN": 0.09}]}, {"quantity": "the classical barrier to capturing a hole, in eV, where the level is in the gap and the curves give one under 2.5", "methods_and_checks": ["DFT, in supercells of 120 to 224 sites, with the screened hybrid HSE06, r²SCAN with 1/ε∞ of exact exchange (DD-r²SCAN), the middle-range hybrid HISS and plain r²SCAN. Each has its own band edges and its own curves, along the line between the two charges' minima. A small v is a vacancy. These missed their lab check: half of 16 in HSE06 were 0.12 to 2.3 eV where the measured activation energy is under 0.09, so a high one doesn't show that the real capture is slow."], "members": [{"member": "La_Hf", "note": "Its own record has further notes. HSE06's, DD-r²SCAN's and r²SCAN's rest on an extended curve.", "HSE06": 0.03, "DD-r²SCAN": 0.0, "HISS": 0.0}, {"member": "La_Hf–v_O", "note": "It lies on site 2 of O's 4 kinds (2 Hf and 1 Zr at a mean 2.11 Å in the crystal). HSE06's is over 2.5."}, {"member": "La_Hf–H_i", "note": "-1 is never the stable charge. HSE06's is over 2.5."}, {"member": "C_O–La_Hf", "note": "0 is never the stable charge."}, {"member": "La_Hf–N_O", "note": "It lies on site 4 of O's 4 kinds (2 Hf and 2 Zr at a mean 2.19 Å in the crystal). -1 is never the stable charge. Its own record has further notes.", "HSE06": 0.0, "DD-r²SCAN": 0.01, "HISS": 0.01, "r²SCAN": 0.05}, {"member": "F_O–La_Hf", "note": "It lies on site 1 of O's 4 kinds (1 Hf and 2 Zr at a mean 2.11 Å in the crystal). Its own record has further notes. HSE06's is over 2.5."}, {"member": "La_Hf–Mg_Hf", "note": "Its own record has further notes. HSE06's, DD-r²SCAN's, HISS's and r²SCAN's rest on an extended curve.", "HSE06": 0.06, "DD-r²SCAN": 0.01, "HISS": 0.01}, {"member": "Al_Hf–La_Hf", "note": "-1 is never the stable charge. Its own record has further notes.", "DD-r²SCAN": 0.06, "HISS": 0.07}, {"member": "La_Hf–Si_Hf", "note": "Its own record has further notes. DD-r²SCAN's, HISS's and r²SCAN's rest on an extended curve.", "HSE06": 0.0, "DD-r²SCAN": 0.02, "HISS": 0.01, "r²SCAN": 0.05}, {"member": "La_Hf–Sc_Hf", "note": "-1 is never the stable charge. Its own record has further notes. r²SCAN's rests on an extended curve."}, {"member": "La_Hf–Ti_Hf", "note": "Its own record has further notes. HSE06's, DD-r²SCAN's and r²SCAN's rest on an extended curve.", "HSE06": 0.04, "DD-r²SCAN": 0.0, "HISS": 0.01}, {"member": "Ga_Hf–La_Hf", "note": "-1 is never the stable charge. Its own record has further notes.", "DD-r²SCAN": 0.07, "HISS": 0.07}, {"member": "La_Hf–Sr_Hf", "note": "Its own record has further notes. HSE06's, DD-r²SCAN's and r²SCAN's rest on an extended curve.", "HSE06": 0.01, "DD-r²SCAN": 0.0, "HISS": 0.0}, {"member": "La_Hf–Y_Hf", "note": "-1 is never the stable charge. Its own record has further notes."}, {"member": "La_Hf–Y_Zr", "note": "-1 is never the stable charge. Its own record has further notes. r²SCAN's rests on an extended curve."}, {"member": "La_Hf–La_Zr", "note": "-1 is never the stable charge. Its own record has further notes."}, {"member": "La_Hf–Ta_Hf", "note": "HSE06's is over 2.5."}, {"member": "La_Hf–W_Hf", "note": "Its own record has further notes. HSE06's and r²SCAN's rest on an extended curve."}]}]}